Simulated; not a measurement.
{"formula": "Cs4CuAgP2", "space_group": "C2/m", "property": "Bader charges", "method": {"name": "r²SCAN+rVV10, with Bader's analysis of the density", "program": "our DFT code", "known_error": "In our tests on over 100 crystals, our DFT code's and VASP's mean charges of an element differed by 0.01 e in the median, and by about 0.3 e at most, in perchlorates, where our DFT code's match a calculation with all the electrons."}, "notes": ["A Bader charge is not an oxidation state: in a salt it's usually smaller, and in an alloy it also counts how the atoms share the space.", "Our own script averages the atoms' charges, and gives any maximum of the density on a bond between two like atoms of a non-metal or metalloid to those atoms."], "caution": "The crystal's structure or ground state is in some doubt; see the notes after the results.", "values": {"mean_charges_e": {"Cs": 0.69, "Cu": -0.07, "Ag": -0.21, "P": -1.24}, "mean_basin_volumes_Å3": {"Cs": 36.0, "Cu": 22.2, "Ag": 27.7, "P": 34.4}}, "structure": {"cell": {"a": 7.687, "b": 10.932, "c": 6.252, "beta": 91.08}, "sites": [["Cs", "8j", 0.1474, 0.3304, 0.2505], ["Cu", "2a", 0, 0, 0], ["Ag", "2c", 0, 0, 0.5], ["P", "4i", 0.2244, 0, 0.2304]], "relaxed_in": "r²SCAN+rVV10", "starting_structure": "a calculated one from the Open Quantum Materials Database"}, "ground_state": {"method": "r²SCAN+rVV10", "program": "our DFT code", "energy_above_hull_meV_per_atom": 2, "magnetic_order": "none"}, "notes_on_the_results": {"notes": ["The remaining notes are on the crystal's structure and ground state.", "At its size, the gap in r²SCAN+rVV10 is typically 20 to 40% too narrow, by our tests, and can be under half the real one."]}, "run_times": {"this_property": ["Our DFT code, r²SCAN+rVV10 single point with Bader charges (8 atoms, 150 k-points): 42 s on 4 vCPUs (Intel Xeon)."]}}